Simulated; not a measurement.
{"formula": "Ti5Fe4Ni", "space_group": "P4/mmm", "property": "plasma frequency and Fermi velocity", "method": {"name": "r²SCAN", "program": "The DFT code and BoltzTraP2 26.3.1", "known_error": "In our tests on 28 metals, its plasma frequencies missed the measured ones by 13% in the median and were mostly too high, most of all in the magnets Fe and FeSn, at 1.7 and 2.6 times the measured."}, "notes": ["BoltzTraP2 interpolated the bands from 2530 irreducible k-points. The sums over the Fermi surface are at 300 K, without spin–orbit coupling. The plasma frequency is Drude's, unscreened. All electrons are taken to have one mean free path λ, which isn't calculated. Correlations that make electrons heavier are left out.", "These are the figures of the magnetic order that is given, and can change much with that order.", "The remaining notes are on the crystal's structure and ground state.", "r²SCAN puts the magnetic metals Cr, Fe and Co too low in energy beside many of their compounds, so one that has been made can seem unstable, most of all where that element is among its competing phases.", "r²SCAN can give a metal moments that are too large, or that the real one lacks, and can choose the wrong order."], "values": {"plasma_frequency_eV": 3.8, "rms_fermi_velocity_1e5_m_per_s": 3.9, "resistivity_times_mean_free_path_1e-16_ohm_m2": 14.1, "lowest_plasma_frequency_eV": 3.34, "highest_plasma_frequency_eV": 4.01, "resistivity_times_mean_free_path_along_best_axis_1e-16_ohm_m2": 12.4, "resistivity_times_mean_free_path_along_worst_axis_1e-16_ohm_m2": 19.5, "spin_polarisation_of_current_percent": 46}, "structure": {"cell": {"a": 2.97, "c": 14.874}, "sites": [["Ti", "1a", 0, 0, 0], ["Ti", "2g", 0, 0, 0.1986], ["Ti", "2g", 0, 0, 0.3965], ["Fe", "2h", 0.5, 0.5, 0.1], ["Fe", "2h", 0.5, 0.5, 0.3017], ["Ni", "1d", 0.5, 0.5, 0.5]], "relaxed_in": "r²SCAN", "starting_structure": "a calculated one from the Alexandria database"}, "ground_state": {"method": "r²SCAN", "program": "dft", "energy_above_hull_meV_per_atom": 16, "magnetic_order": "ferrimagnetic"}, "notes_on_the_results": {"notes": ["The plasma frequency is 4.01 eV in the ab plane and 3.34 along c, with a root mean square of 3.80.", "The resistivity times λ is 12.4 × 10⁻¹⁶ Ω m² in the ab plane and 19.5 along c, with a harmonic mean of 14.1.", "The mean plasma frequency is 3.25 eV for the majority spin and 1.97 eV for the minority spin, which add in squares. In these sums the two spins have 0.34 and 0.14 states per eV and atom, with root-mean-square velocities of 3.96 and 3.74 × 10⁵ m/s. With one relaxation time, the current's spin polarisation is 46%, in favour of the majority spin."]}, "run_times": {"this_property": ["r²SCAN single point with band energies, 14 runs (10 atoms, 648 k-points, spin-polarised): from 24 s (bands at 77 k-points) to 56 s (bands at 390 k-points) on 16 vCPUs, summing to 9.4 min.", "BoltzTraP2, band interpolation and Boltzmann transport, 5 runs (10 atoms): from 7 s (16 bands, 77 irreducible k-points) to 68 s (17 bands, 2,530 irreducible k-points) on 4 vCPUs (AMD EPYC), summing to 1.8 min.", "Together these used 2.6 vCPU-hours."]}}